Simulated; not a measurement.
{"formula": "Y3MnFe8", "space_group": "R3m", "property": "magnetocrystalline anisotropy and orbital moments", "method": {"name": "r²SCAN with spin–orbit coupling, in the projected form, by second variation, summed by tetrahedra, without the spins' canting", "program": "dft", "known_error": "On 20 ferromagnetic metals in our tests, given their measured structures and orders, it had the measured easy direction for 16 and the anisotropy constant within a factor of two for 10, but another order can reverse its sign. r²SCAN has no unique form for spins that can tilt. On 60 random magnets with small cells, in the DFT code but with smearing, older PAW data and coarser k-meshes, the spin–orbit part in its multicollinear form, which we trust less, differed from the projected form's by a median of 21%, and had the other sign for 6."}, "notes": ["The anisotropy is for 0 K, and includes the dipolar energy. We haven't tested the orbital moments against measurements.", "An element's sites are numbered as they come in the structure.", "The remaining notes are on the crystal's structure and ground state.", "r²SCAN puts the magnetic metals Cr, Fe and Co too low in energy beside many of their compounds, so one that has been made can seem unstable, most of all where that element is among its competing phases.", "r²SCAN can give a metal moments that are too large, or that the real one lacks, and can choose the wrong order."], "caution": "Some of these results are doubtful; see the notes after them.", "structure": {"cell": {"a": 5.13, "c": 24.906}, "sites": [["Y", "3a", 0, 0, 0], ["Y", "3a", 0, 0, 0.1285], ["Y", "3a", 0, 0, 0.5099], ["Mn", "3a", 0, 0, 0.6328], ["Fe", "3a", 0, 0, 0.3171], ["Fe", "3a", 0, 0, 0.8175], ["Fe", "9b", 0.1671, 0.8329, 0.9019], ["Fe", "9b", 0.169, 0.831, 0.3976]], "relaxed_in": "r²SCAN", "starting_structure": "a calculated one from the Alexandria database"}, "values": {"anisotropy_constant_MJ_per_m3": -0.0064, "anisotropy_energy_meV_per_magnetic_atom": -0.0008, "easy_plane_at_right_angles_to": "c", "direction_is_clear_of_the_k_point_error": false, "spin_magnetisation_T": 1.28, "orbital_moments_μB": {"spins along c": {"Y1": -0.007, "Y2": -0.008, "Y3": -0.004, "Mn": 0.001, "Fe1": 0.037, "Fe2": 0.036, "Fe3": 0.046, "Fe4": 0.048}, "spins along a": {"Y1": -0.006, "Y2": -0.008, "Y3": -0.005, "Mn": 0.003, "Fe1": 0.045, "Fe2": 0.05, "Fe3": 0.043, "Fe4": 0.042}}}, "ground_state": {"method": "r²SCAN", "program": "dft", "energy_above_hull_meV_per_atom": 91, "magnetic_order": "ferrimagnetic"}, "notes_on_the_results": {"notes": ["Spin–orbit coupling is added to the collinear state by second variation. In r²SCAN the spin moments within atomic spheres are Y1 −0.38, Y2 −0.53, Y3 −0.44, Mn 3.91, Fe1 2.64, Fe2 2.60, Fe3 2.63, Fe4 2.62 μB. The magnetic atoms are taken to be those of Mn, Fe1, Fe2, Fe3 and Fe4.", "The spins come out lying in the plane at right angles to c. Along c they cost 0.0008 meV per magnetic atom more, so K = −0.0064 MJ/m³, to within about 0.0200 from the k-points and how they are summed. K is too near its error, so which direction is easier isn't settled.", "In meV per magnetic atom, the energy along a less that along c is made of +0.0033 from spin–orbit coupling in second variation with smearing, −0.0010 from removing the smearing and −0.0032 from the dipolar fields between the atoms (without a sample's shape). Half the change in each element's spin–orbit energy is Y −0.0121, Mn −0.0022, Fe +0.0172. That splits what two elements cause together equally between them, and would add up to the first part if second order were exact.", "Orbital moments are means over a site's atoms, projected on orthogonalised (Löwdin) atomic orbitals, in second variation, and positive where parallel to the atom's spin.", "The anisotropy field 2|K|/M would be 0.0125 T, but no field, magnetic hardness or energy product is given as a value, since K's sign isn't settled.", "The elements' parts nearly cancel, so second variation may be far off a self-consistent result.", "The dipolar part is summed over the spin density of the run without spin–orbit coupling. It leaves out each atom's field on itself, taking an atom to be all the points that lie nearest to it. With touching spheres as the atoms, it would be −0.0028 meV per magnetic atom, in place of −0.0032.", "In its projected form, r²SCAN sees the spin density only along the direction that is being tested, so a tilt of the spins away from that direction has no exchange field. Symmetry lets the spins cant when they lie along some of these directions. The projected form leaves out the energy of that canting, which can exceed the whole anisotropy, and reverse its sign.", "The finest k-mesh has 2,048 points. The directions' energies are summed on it by tetrahedra, which have no smearing but converge more slowly with the k-mesh. The density, the spin and orbital moments and the elements' shares have a Gaussian smearing of 0.1 eV. The PAW data and the cutoff, of 561 eV, are the defaults of the DFT code."]}, "run_times": {"this_property": ["r²SCAN single point (12 atoms, 256 k-points, spin-polarised): 51 s on 4 vCPUs (Intel Xeon).", "NumPy and SciPy, dipolar sum over the spin density: 6 s on 4 vCPUs (Intel Xeon).", "r²SCAN single point with force-theorem magnetic anisotropy, continued from the converged state (12 atoms, 256 k-points, 2,048-point k-mesh for the non-self-consistent bands, spin-polarised): 6.8 min on 4 vCPUs (Intel Xeon).", "Together these used 31 vCPU-minutes."]}}